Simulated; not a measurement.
{"material": "Pm-3m BaNbO₃(100) on Pm-3m SrMg(100)", "family": "joints between two conductors", "design": {"substrate": "SrMg", "film": "BaNbO3", "fit": 1}, "method": "One abrupt interface between two stoichiometric slabs in vacuum, at 0 K, with the film strained to the substrate. Indices are on the axes of each space group's standard setting. Each crystal was relaxed beforehand in r²SCAN+rVV10 in VASP. The learned potential PET-MAD ranked its faces and endings, and with D3 chose the arrangement, and but for magnetic metals and some other magnets set the film's thinning and inner displacements and each slab's far face, which DFT holds as they are. r²SCAN+rVV10 in our DFT code (PAW, 480 eV, dipole correction) relaxed up to 6 Å on each side of the interface, and the same atoms of each slab alone, for up to three pairs of endings. The values are those of the pair with the highest work of separation less the cost of its two cuts, which is the potential's less what the bare slabs gain in DFT.", "check_against_measurements": {"summary": "The works were compared with published values for 30 pairs. The 6 pairs of solid elements, whose values rest on estimated surface energies, were 0.27 J/m² off (root mean square), but the 24 of a metal on a carbide, nitride or boride, mostly measured as liquid drops and then raised by 28% (the median by which the solid metals' calculated surface energies exceed their liquids' measured surface tensions), were 1.3 J/m² too high on average, and their differences hardly beat predicting none (1.15 against 1.26 J/m²). The work functions of 41 faces, nearly all of elements, were 0.31 eV off, and 0.11 eV too low on average. Works between other compounds, and the distance, are unchecked. About a fifth of the library was added after this comparison: most of its magnets, ordered alloys and semimetals, every crystal of over 24 atoms, and those with Pr, Nd or a noble gas.", "properties": {"work of separation": {"bar": "missed, with an error in a change of 1.18 J/m², against a bar of 0.45 and 1.44 for predicting no change", "least_change_taken_as_resolved": "1.45 J/m²"}, "contact potential": {"bar": "missed, with an error in a change of 0.41 eV, against a bar of 0.30 and 0.82 for predicting no change", "least_change_taken_as_resolved": "0.45 eV"}}}, "warnings": ["BaNbO₃ is taken to have no magnetic order, and so has no spin here, whether or not r²SCAN would give it a moment.", "Nothing tests how far the two crystals would react in time, or whether this interface could be grown. Other faces, endings or oxygen contents can give very different values."], "substrate": {"formula": "SrMg", "space_group": "Pm-3m", "lattice_lengths_A": [4.179, 4.179, 4.179], "face": "(100)", "cells_in_the_ending": 1, "outer_planes_before_relaxing": "Sr, Mg at 2.1 Å", "on_the_relaxed_bare_face": "each element's outermost atom lies at a depth of 0.0 Å for Sr and 2.1 Å for Mg", "bare_work_function_eV": 2.79}, "film": {"formula": "BaNbO3", "space_group": "Pm-3m", "lattice_lengths_A": [4.087, 4.087, 4.087], "face": "(100)", "cells_in_the_ending": 1, "outer_planes_before_relaxing": "NbO₂, BaO at 2.0 Å", "on_the_relaxed_bare_face": "each element's outermost atom lies at a depth of 0.0 Å for O, 0.1 Å for Nb and 1.9 Å for Ba", "note": "The lattice lengths are the unstrained crystal's, and the bare levels the strained film's.", "bare_work_function_eV": 2.67}, "fit": "1 cell of BaNbO₃(100) on 1 of SrMg(100), with [001] along [010], in 17.5 Å² and 21 atoms; the film is strained by +2.2% and +2.2% in the plane and −1.0% along its normal", "values": {"work_of_separation_J_per_m2": 2.25, "shortest_distance_across_A": 2.63, "contact_potential_eV": -0.12}, "standard_errors": {}, "definitions": {"work_of_separation_J_per_m2": "The energy to part the interface into two relaxed slabs, with the film still strained.", "shortest_distance_across_A": "The shortest distance between an atom of the substrate and one of the film.", "contact_potential_eV": "The film's work function less the substrate's, on the bare faces that join."}, "search": ["the learned potential PET-MAD, with D3's dispersion, relaxed 32 placings of 4 pairs of endings, and has a work of separation of 2.48 J/m² for this one", "SrMg ends, before relaxing and in one cell of its face, in Sr, Mg at 2.1 Å", "BaNbO₃ ends, before relaxing and in one cell of its face, in NbO₂, BaO at 2.0 Å"], "other_endings": ["in the same DFT with SrMg ending in Mg, Sr at 2.1 Å, which ranks 0.84 J/m² behind: contact potential −0.79 eV and work of separation 1.41 J/m², with a bare work function of 3.46 eV for SrMg and O–Mg nearest across (its joined cell's furthest atom, of Mg, moved 0.22 Å)", "in the same DFT with SrMg ending in Mg, Sr at 2.1 Å and BaNbO₃ ending in BaO, NbO₂ at 2.0 Å, which ranks 0.95 J/m² behind: contact potential −1.53 eV and work of separation 1.29 J/m², with a bare work function of 3.46 eV for SrMg, a bare work function of 1.93 eV for BaNbO₃ and O–Mg nearest across (its joined cell's furthest atom, of Ba, moved 0.17 Å)"], "bonding": "shortest distance across 2.63 Å (O–Sr, the film's atom first); contacts within 1.17 times their covalent radii and 0.7 Å of both atoms' shortest: O–Sr 22.9 per nm² at 2.63 Å", "structure": {"cell_A": [[4.179, 0.0, 0.0], [0.0, 4.179, 0.0], [0.0, 0.0, 35.84]], "symbols": "Mg Sr Mg Sr Mg Sr Ba O Nb O O Ba O Nb O O Ba O Nb O O", "substrate_atoms": 6, "positions_from_the_learned_potential_A": [[2.09, 2.09, 6.87], [4.18, 4.18, 8.91], [2.09, 2.09, 11.0], [0.0, 0.0, 13.07], [2.09, 2.09, 15.26], [0.0, 0.01, 17.25], [0.01, 4.18, 28.83], [2.08, 2.08, 28.97], [2.09, 2.09, 27.0], [2.09, 4.18, 26.99], [4.18, 2.09, 26.99], [4.17, 4.17, 24.92], [2.09, 2.09, 24.96], [2.09, 2.09, 22.91], [2.09, 4.18, 22.92], [4.18, 2.09, 22.92], [4.18, 4.18, 20.92], [2.09, 2.09, 20.9], [2.09, 2.09, 18.87], [2.09, 0.0, 18.83], [0.0, 2.09, 18.84]], "relaxed_positions_A": [[2.09, 2.09, 6.87], [4.18, 4.18, 8.91], [2.09, 2.09, 11.0], [0.0, 0.0, 13.01], [2.09, 2.09, 15.12], [0.0, 0.0, 17.23], [0.01, 4.18, 28.82], [2.09, 2.09, 28.96], [2.09, 2.09, 26.99], [2.09, 4.18, 26.98], [4.18, 2.09, 26.98], [4.18, 4.18, 24.9], [2.09, 2.09, 24.95], [2.09, 2.09, 22.91], [2.09, 4.18, 22.92], [4.18, 2.09, 22.92], [4.18, 4.18, 20.95], [2.09, 2.09, 20.89], [2.09, 2.09, 18.89], [2.09, 0.0, 18.83], [0.0, 2.09, 18.83]], "largest_force_eV_per_A": 0.011}, "run_times": ["structure search with the learned potential PET-MAD and D3 (21 atoms): 86 s on 16 vCPUs (Intel Xeon).", "r²SCAN+rVV10 relaxation of a slab in our DFT code, 7 runs (6 to 21 atoms): 12 to 207 s each on 16 vCPUs (Intel Xeon).", "r²SCAN+rVV10 single point of a slab in our DFT code, 7 runs (6 to 21 atoms): 21 to 144 s each on 16 vCPUs (AMD EPYC, Intel Xeon)."]}